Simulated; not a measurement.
{"formula": "Ba2MgAu3Zn4", "space_group": "P-4m2", "property": "optical response and colour of a metal", "method": {"name": "r²SCAN", "program": "dft", "known_error": "In our tests on 21 metals, its reflectance near 633 nm missed the measured one by 4 percentage points in the median, but by 19 to 28 in copper, TiN and AuAl₂, and in an earlier test by 38 in VN."}, "notes": ["The spectrum is that of independent particles, without local fields or spin–orbit coupling. The free electrons' damping isn't calculated, but taken as 0.1 eV. The transitions between bands are smeared by 0.1 eV, and their lifetimes, which would smooth peaks and dips, are left out.", "A reflectance is a flat surface's at normal incidence, and the colour is that of its mirror reflection in daylight. They and ε are means over polarisations. The film is free-standing and has that mean ε, and the sunlight is AM1.5G. The sphere is far smaller than the wavelength, and a value for a range is a mean over photon energy. The dip is the lowest clear local minimum from 390 to 750 nm, and its place is only rough.", "r²SCAN puts the filled d bands of Au too high, so any transitions from them begin too low, in a true metal by some tenths of an eV.", "The lowest plasmon is taken as the first energy at which ε₁ rises through zero with an ε₂ under 2, or under 5 if that zero is sharp. The strongest peak of energy loss can lie far higher."], "structure": {"cell": {"a": 4.445, "c": 11.657}, "sites": [["Ba", "2g", 0, 0.5, 0.2599], ["Mg", "1a", 0, 0, 0], ["Au", "1b", 0.5, 0.5, 0], ["Au", "2g", 0, 0.5, 0.625], ["Zn", "1c", 0.5, 0.5, 0.5], ["Zn", "1d", 0, 0, 0.5], ["Zn", "2g", 0, 0.5, 0.862]], "relaxed_in": "r²SCAN", "starting_structure": "a calculated one from the Alexandria database"}, "values": {"unscreened_plasma_energy_of_free_electrons_eV": 4.62, "least_unscreened_plasma_energy_over_polarisations_eV": 3.36, "polarisation_of_plasmon_and_onset": "across c", "lowest_plasmon_eV": 7.43, "interband_onset_eV": null, "reflectance_percent": {"450 nm": 58, "550 nm": 65, "633 nm": 70, "650 nm": 69}, "permittivity_at_633_nm": {"ε1": -13, "ε2": 15}, "dip_in_reflectance": {"wavelength_nm": 490, "reflectance_percent": 55}, "interband_ε2": {"0.5 eV": 76, "0.75 eV": 48, "1 eV": 34, "1.25 eV": 28, "1.5 eV": 20, "2 eV": 13, "3 eV": 8.2, "5 eV": 5.6}, "plasmonic_quality_−ε1/ε2_at_633_nm": 0.89, "colour_CIELAB": {"L*": 84, "a*": 3, "b*": 8, "C*": 8}, "sunlight_absorbed_by_an_opaque_piece_percent": 31, "daylight_through_a_10_nm_film_percent": 35, "width_of_hyperbolic_range_eV": 0.0, "absorption_of_a_small_sphere_in_water_um2_per_um3": {"400 to 700 nm": 24, "700 to 1350 nm": 4.9}, "mean_interband_ε2_from_800_to_2500_nm": 38}, "ground_state": {"method": "r²SCAN", "program": "dft", "energy_above_hull_meV_per_atom": 70, "magnetic_order": "none"}, "notes_on_the_results": {"notes": ["The free electrons' plasma energy is 4.62 eV (5.1 across c and 3.4 along c). The plasmon is given for light polarised across c, where the crystal conducts best. That polarisation's ε₁ first rises through zero at 4.41 eV, but with an ε₂ of 3.9 that is too damped to count as a plasmon. With such a loss a zero counts only if its width is under a fifth of its energy, and this one's width is 2.39 eV. The lowest zero that is sharp, or has little loss, is the plasmon at 7.43 eV. By axis, the lowest plasmons are: 7.43 eV (a zero at 4.41 eV is too damped) across c and 7.33 eV (a zero at 4.27 eV is too damped) along c.", "Up to 8 eV, the mean ε₂ of the transitions between bands has a local peak of 5.8 at 4.8 eV. For light polarised across c, the ε₂ of the transitions between bands is already over 1 at 0.3 eV, the lowest energy that is looked at, so no onset is given. A clear window, in which it stays under 1 just above the plasmon, is looked for only where the plasmon lies under 5 eV.", "At 633 nm, depending on the polarisation, it reflects 68% across c and 74% along c, a contrast of 7 points by the unrounded values.", "Between 0.5 and 5 eV, a small sphere of it in water absorbs with its most prominent peak at 3.78 eV, where its cross-section for each volume is 114 μm² per μm³ and ε is −3.1 + 3.3i for the polarisation that absorbs most. The sphere's plasmon needs ε₁ near −3.5 and a small ε₂.", "From 4.27 eV to 4.41 eV, ε₁ is negative for one polarisation and positive for another, and that is the widest of several such stretches. But to count as hyperbolic it has to be larger in size than ε₂ in both, and no such range is 0.05 eV wide. Within that stretch it comes nearest at 4.33 eV, where ε is −0.27 + 3.8i across c and 0.31 + 4.0i along c."]}, "run_times": {"this_property": ["r²SCAN single point with independent-particle optics (10 atoms, 256 k-points, 128-point k-mesh for the optics, 148 bands, k·p interpolation between the k-points): 1.7 min on 4 vCPUs (AMD EPYC)."]}}